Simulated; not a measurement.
{"formula": "BaPd2GaAl2", "space_group": "Cmcm", "property": "relaxed structure and formation energy", "method": {"name": "r²SCAN", "program": "dft", "known_error": "On alloys and other crystals with few anions or none in our tests, it missed measured formation enthalpies by 0.05 eV per atom and volumes by 1.5% on average. Its competing phases and elements may have used any of our builds. Put on one zero, their energies agreed within 0.13 meV per atom in nine of ten, but about one magnetic run in fifty ended in another state."}, "notes": ["A learned potential took the relaxation's first steps, and DFT finished it. No distortion of lower symmetry was looked for, except any that an order of spins or orbitals brings, so the crystal may be unstable against one.", "The hull is built from a list of measured and predicted phases of these elements, in the same method. Most of those were relaxed by a learned potential and then loosely by DFT, which in a few left the potential's cell as it was.", "In our tests the cohesive energies of 22 transition metals missed by 0.4 eV per atom on average, and a compound carries its elements' errors in proportion.", "The states at the Fermi level are averaged over about 0.1 eV.", "Our list of phases has no other structure of this formula, so none was compared."], "structure": {"cell": {"a": 10.973, "b": 7.974, "c": 5.545}, "sites": [["Ba", "4c", 0, 0.1541, 0.25], ["Pd", "8e", 0.3031, 0, 0], ["Ga", "4c", 0, 0.5878, 0.25], ["Al", "8g", 0.2017, 0.7747, 0.25]], "relaxed_in": "r²SCAN", "before_relaxation": {"source": "a calculated one from the Open Quantum Materials Database", "space_group": "Cmcm", "cell": {"a": 10.984, "b": 8.079, "c": 5.59}, "sites": [["Ba", "4c", 0, 0.1551, 0.25], ["Pd", "8e", 0.3009, 0, 0], ["Ga", "4c", 0, 0.5849, 0.25], ["Al", "8g", 0.2001, 0.775, 0.25]]}}, "values": {"formation_energy_eV_per_atom": -0.714, "energy_above_hull_meV_per_atom": 66, "cohesive_energy_eV_per_atom": 4.09, "band_gap_eV": 0.0, "states_at_fermi_level_per_eV_per_atom": 0.43, "unenhanced_sommerfeld_coefficient_mJ_per_K2_per_mol_of_atoms": 1.01, "density_g_per_cm3": 6.49, "volume_Å3_per_atom": 20.22, "magnetic_order": "none", "dimensions_of_bonding": 3, "is_polar": false, "nearest_neighbours_Å": {"Pd–Al": 2.53, "Pd–Ga": 2.66, "Ba–Al": 3.41}, "neighbours": {"Ba": "8 Al (2 at 3.41, 4 at 3.59 and 2 at 3.75 Å), 3 Ga (2 at 3.45 and 1 at 3.46 Å), 2 Ba at 3.70 Å and 8 Pd (4 at 3.77 and 4 at 3.81 Å)", "Pd": "4 Al (2 at 2.53 and 2 at 2.59 Å), 2 Ga at 2.66 Å, 2 Pd at 2.77 Å and 4 Ba (2 at 3.77 and 2 at 3.81 Å)", "Ga": "4 Pd at 2.66 Å, 2 Al at 2.67 Å, 2 Ga at 3.11 Å and 3 Ba (2 at 3.45 and 1 at 3.46 Å)", "Al": "4 Pd (2 at 2.53 and 2 at 2.59 Å), 1 Ga at 2.67 Å, 2 Al at 2.99 Å and 4 Ba (1 at 3.41, 2 at 3.59 and 1 at 3.75 Å)"}, "lowest_mixture_of_other_formulas": [{"formula": "PdAl", "space_group": "P2_13", "share_of_atoms": 0.667, "formation_energy_eV_per_atom": -0.926, "structure_is_from": "the Materials Project"}, {"formula": "Ba8Ga7", "space_group": "P2_13", "share_of_atoms": 0.192, "formation_energy_eV_per_atom": -0.468, "structure_is_from": "the Materials Project"}, {"formula": "Ba5Ga6", "space_group": "P6_3/mcm", "share_of_atoms": 0.141, "formation_energy_eV_per_atom": -0.515, "structure_is_from": "the Materials Project"}], "energy_above_that_mixture_meV_per_atom": 66}, "notes_on_the_results": {"notes": ["The formation energy is relative to bcc Ba, fcc Pd (ferromagnetic in r²SCAN, unlike the real metal; the moments lower that metal by about 10 meV per Pd atom), α-Ga and fcc Al.", "No lower state came from starting with parallel or opposed spins."]}, "run_times": {"relaxation_and_ground_state": ["The learned potential PET-MAD, first guess at the structure, which DFT may not use (12 atoms): 9 s on 4 vCPUs (AMD EPYC).", "r²SCAN single point, 8 runs (12 atoms): from 11 s (160 k-points, light settings) to 41 s (160 k-points, spin-polarised, light settings) on 4 vCPUs (AMD EPYC), summing to 3.0 min.", "r²SCAN single point, 4 runs: from 10 s (12 atoms, 420 k-points) to 19 s (24 atoms, 80 k-points, spin-polarised, light settings) on 16 vCPUs (AMD EPYC), summing to 61 s.", "r²SCAN relaxation, 2 runs (12 atoms, 6 steps): 13 s (180 k-points) and 20 s (420 k-points) on 16 vCPUs (AMD EPYC).", "r²SCAN single point with band energies (12 atoms, 192 k-points, bands at 166 k-points): 15 s on 16 vCPUs (AMD EPYC).", "Together these used 42 vCPU-minutes."]}}